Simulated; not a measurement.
{"formula": "Co5(HPO4)2(PO4)2·4H2O", "space_group": "C2/c", "property": "effective masses", "method": {"name": "r²SCAN+U without spin–orbit coupling or phonons, as the bare bands' conductivity masses, averaged over each edge's carriers at 300 K", "program": "The DFT code and BoltzTraP2 26.3.1"}, "notes": ["A carrier's mass is the harmonic mean over directions.", "The distance to the next band is the least at one k-point, among the states within 0.1 eV of the edge.", "A density-of-states mass is that of one band with both spins which would hold as many carriers.", "The moments are held in their order, which a real crystal may have lost at 300 K. Another order, even of nearly the same energy, can halve or double a heavy mass.", "Values are capped at 50 mₑ. A heavier mass is only rough, and the interpolation's noise can make it far too light.", "These masses can depend strongly on the U, and with the same U two codes differed by a quarter in one of our tests. Real carriers in such a crystal may hop as small polarons, which are left out.", "Coordinates of k are in the reciprocal axes of the conventional cell.", "The remaining notes are on the crystal's structure and ground state.", "In our tests on oxides, the gap in r²SCAN with a U missed measured ones by 0.5 eV on average, and was about as often too wide as too narrow.", "r²SCAN+U can choose the wrong magnetic order, or give one to a crystal that really has none."], "caution": "Some of these results are doubtful; see the notes after them.", "structure": {"cell": {"a": 17.268, "b": 8.925, "c": 9.293, "beta": 96.52}, "sites": [["Co", "4e", 0, 0.1007, 0.25], ["Co", "8f", 0.1751, 0.0232, 0.8697], ["Co", "8f", 0.1843, 0.4145, 0.8136], ["H", "8f", 0.0237, 0.2788, 0.0156], ["H", "8f", 0.0364, 0.4387, 0.8567], ["H", "8f", 0.067, 0.4121, 0.2809], ["H", "8f", 0.2018, 0.3726, 0.5229], ["H", "8f", 0.2357, 0.1493, 0.5905], ["P", "8f", 0.083, 0.1789, 0.592], ["P", "8f", 0.1611, 0.2598, 0.1286], ["O", "8f", 0.0103, 0.2855, 0.5809], ["O", "8f", 0.0743, 0.2656, 0.1605], ["O", "8f", 0.0781, 0.0657, 0.7134], ["O", "8f", 0.0805, 0.4943, 0.3494], ["O", "8f", 0.0836, 0.1044, 0.4433], ["O", "8f", 0.1563, 0.2739, 0.6334], ["O", "8f", 0.1643, 0.2334, 0.9646], ["O", "8f", 0.2024, 0.1299, 0.2159], ["O", "8f", 0.2033, 0.406, 0.1744], ["O", "8f", 0.2407, 0.4251, 0.469]], "relaxed_in": "r²SCAN+U (U = 2.3 eV on Co)", "starting_structure": "a calculated one from the Materials Project"}, "values": {"electron_mass_mₑ": "over 50", "electron_masses_by_direction_mₑ": {"along c": 24, "along b": "over 50", "normal to the bc plane": "over 50"}, "electron_density_of_states_mass_mₑ": 17, "effective_density_of_conduction_states_at_300_K_per_cm3": 1.7e+21, "conduction_bottom_at": "Γ", "distance_to_the_next_conduction_band_of_its_spin_eV": 0.0, "distance_to_the_conduction_bottom_of_the_other_spin_eV": 0.03, "hole_mass_mₑ": 33, "hole_masses_by_direction_mₑ": {"along b": 27, "at 4° from c": 31, "at 4° from the normal to the bc plane": 49}, "hole_density_of_states_mass_mₑ": 15, "effective_density_of_valence_states_at_300_K_per_cm3": 1.5e+21, "valence_top_at": "near k = (0, 0.4, 0)", "distance_to_the_next_valence_band_of_its_spin_eV": 0.0, "distance_to_the_valence_top_of_the_other_spin_eV": 0.05}, "ground_state": {"method": "r²SCAN+U", "program": "dft", "energy_above_hull_meV_per_atom": 0, "magnetic_order": "ferrimagnetic"}, "notes_on_the_results": {"notes": ["Electrons, whose edge lies at Γ: 23.8 mₑ along c, 170 along b and 950 normal to the bc plane, with a harmonic mean of 61. Their density-of-states mass, that of one band with both spins which would hold as many carriers as all their valleys do, is 16.9 mₑ. At the edge's own wavevector, the next band of its spin lies 0.04 eV higher. Among the states within 0.1 eV of the edge, that vertical distance falls to zero. The other spin's edge lies about 0.03 eV higher.", "HSE06 puts the valence top at zone-boundary point k = (1, 0, 0), so the holes' masses may differ from these.", "A check of the slopes at some points suggests that the interpolation makes the electrons about 8% too heavy.", "A check of the slopes at some points suggests that the interpolation makes the holes about 10% too heavy."], "on_the_method": {"known_error": "We have no test on magnets or on bands as narrow as its electrons' and holes', whose masses depend strongly on the functional and the U, and whose real carriers often hop as small polarons."}}, "run_times": {"this_property": ["r²SCAN+U single point with band energies, 8 runs (78 atoms, 72 k-points, spin-polarised): from 49 s (bands at 1 k-point) to 5.5 min (bands at 160 k-points) on 16 vCPUs (AMD EPYC), summing to 26 min.", "BoltzTraP2, band interpolation and Boltzmann transport (78 atoms, 32 bands, 147 irreducible k-points): 6 s on 4 vCPUs (Intel Xeon).", "Together these used 6.9 vCPU-hours."]}}